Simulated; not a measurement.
{"formula": "SrLaIn4", "space_group": "Imm2", "property": "orbital make-up of the electronic states", "method": {"name": "r²SCAN, with Löwdin's projections of the states", "program": "our DFT code", "known_error": "In our tests on 61 crystals, our DFT code and VASP agreed within 0.05 eV on a centre and 1 point on a share nine times in ten, but another choice of orbitals often changes a share by 10 to 60% of itself, and typically moves a centre by 0.1 eV, or by 0.3 for an early metal's d and 0.7 for a metal's p."}, "notes": ["Our DFT code projects the states on free atoms' orbitals, made orthogonal by Löwdin's method, and our own script averages over energy, so counts and shares are approximate.", "A shell's centre is the mean energy of the middle 80% of its filled states, over all its element's atoms, and its marks are the means around their 10% and 90% points. Its count includes its share of the bonds, so a formally empty shell has one too.", "Energies are from the Fermi level, and states are counted down to −12 eV, or −17 for La 5d, In 5s and In 5p. A shell may have gaps between its marks, so its centre is a mean and needn't be a level. Weight in a distant band can pull a mark far out, and the centre too.", "Densities of states are of both spins, and are converged to about 5%, except beside narrow peaks and in dips. Those at the Fermi level are averaged over about 0.1 eV, so beside a steep edge they take in its tail.", "The rest of the states lies in shells that aren't named, such as most elements' outer s, or in no orbital, as between the atoms. Most metals' empty p shells aren't projected on, so their neighbours' counts and shares take in part of that weight.", "The empty d shell of Sr is projected on for the shares, and not for the counts.", "The d shells of Sr and La are wide enough to take in part of the neighbours' states, so their weight in the filled states and at the Fermi level can be too high.", "The f shell of La is empty in the free atom, so its count is mixed in from other states, and its weight in the filled states and at the Fermi level depends much on the projection.", "These states are calculated without spin–orbit coupling, which would split In 5p."], "structure": {"cell": {"a": 4.861, "b": 7.844, "c": 9.163}, "sites": [["Sr", "2a", 0, 0, 0], ["La", "2b", 0, 0.5, 0.1105], ["In", "4d", 0, 0.1954, 0.3977], ["In", "4d", 0, 0.3062, 0.719]], "relaxed_in": "r²SCAN", "starting_structure": "a calculated one from the Alexandria database"}, "values": {"filled_shells": {"La 5d": {"electrons_per_atom": 2.2, "centre_eV": -1.81, "lower_mark_eV": -5.8, "upper_mark_eV": -0.2}, "La 4f": {"electrons_per_atom": 0.1, "centre_eV": -1.26, "lower_mark_eV": -3.8, "upper_mark_eV": -0.2}, "In 5s": {"electrons_per_atom": 1.1, "centre_eV": -5.79, "lower_mark_eV": -8.0, "upper_mark_eV": -2.3}, "In 5p": {"electrons_per_atom": 2.2, "centre_eV": -2.49, "lower_mark_eV": -6.3, "upper_mark_eV": -0.6}}, "states_at_the_fermi_level_per_eV_per_atom": 0.55, "mean_states_per_eV_per_atom_in_ranges_from_the_fermi_level": {"−1.5 to 0 eV": 0.53, "−0.3 to 0 eV": 0.52, "0 to 0.3 eV": 0.64, "0 to 1.5 eV": 0.81}, "shares_at_the_fermi_level_percent": {"In 5p": 34, "La 5d": 34, "Sr 4d": 18, "In 5s": 7, "La 4f": 3, "the rest": 5}, "states_at_the_fermi_level_per_eV_per_atom_of_its_element": {"Sr 4d": 0.59, "La 5d": 1.11, "La 4f": 0.088, "In 5s": 0.058, "In 5p": 0.28}}, "ground_state": {"method": "r²SCAN", "program": "our DFT code", "energy_above_hull_meV_per_atom": 39, "magnetic_order": "none"}, "notes_on_the_results": {"notes": ["Within 1.5 eV of the Fermi level the density of states, per eV and atom and averaged over about 0.1 eV, is highest (2.95) at the upper end of that range. Within 1.5 eV of the Fermi level it is lowest (0.37) at −0.65 eV."]}, "run_times": {"this_property": ["Our DFT code, r²SCAN single point with density of states, 2 runs (6 atoms, 8×8×8 k-mesh, 15×15×15 k-mesh for the density of states): 44 to 57 s each on 16 vCPUs (AMD EPYC).", "Of these, the runs added for the analysis of the shells (methods run: r²SCAN) used 12 vCPU-minutes.", "Of these, the runs added for the analysis of the Fermi level (methods run: r²SCAN) used 15 vCPU-minutes.", "A calculation may also rest on runs that weren't added for it."]}}